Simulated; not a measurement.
{"formula": "Sr6Al2Sn", "space_group": "Immm", "property": "Bader charges", "method": {"name": "r²SCAN, with Bader's analysis of the density", "program": "our DFT code", "known_error": "In our tests on over 100 crystals, our DFT code's and VASP's mean charges of an element differed by 0.01 e in the median, and by about 0.3 e at most, in perchlorates, where our DFT code's match a calculation with all the electrons."}, "notes": ["Sites are numbered by element in the order of the structure's list, and are given only where an element's atoms differ by 0.05 e or more.", "A Bader charge is not an oxidation state: in a salt it's usually smaller, and in an alloy it also counts how the atoms share the space.", "Our own script averages the atoms' charges, and gives any maximum of the density on a bond between two like atoms of a non-metal or metalloid to those atoms.", "The values leave out spin–orbit coupling."], "caution": "Some of these results are doubtful; see the notes after them.", "structure": {"cell": {"a": 10.757, "b": 11.11, "c": 11.842}, "sites": [["Sr", "8l", 0, 0.3089, 0.2484], ["Sr", "8m", 0.1893, 0, 0.1627], ["Sr", "8n", 0.2722, 0.3227, 0], ["Al", "4g", 0, 0.1688, 0], ["Al", "4i", 0, 0, 0.3902], ["Sn", "2b", 0, 0.5, 0.5], ["Sn", "2d", 0.5, 0, 0.5]], "relaxed_in": "r²SCAN", "starting_structure": "a calculated one from the Alexandria database"}, "values": {"mean_charges_e": null}, "ground_state": {"method": "r²SCAN", "program": "our DFT code", "energy_above_hull_meV_per_atom": 82, "magnetic_order": "ferromagnetic", "kind_of_order_is_decided_in_this_method": false}, "notes_on_the_results": {"notes": ["A run for this analysis departs from the ground state's: a moment differs by 0.47 μB. So one of the two isn't converged, or they are in different states. For that reason its figures, which follow, don't count as the crystal's values.", "Bader charges, in e, as each element's mean: Sr +1.11, Al −2.11 and Sn −2.42.", "Where an element's atoms differ, their charges by site are: Sr1 +0.97, Sr2 +1.14, Sr3 +1.21, Al1 −2.32, Al2 −1.90, Sn1 −2.65 and Sn2 −2.19.", "The atoms' regions have mean volumes, in Å³, of: Sr 28.4, Al 55.6 and Sn 71.9.", "The remaining notes are on the crystal's structure and ground state.", "DFT often gives a metal weak moments that the real one lacks, so this one's may not be real."]}, "run_times": {"this_property": ["Our DFT code, r²SCAN single point with Bader charges, 2 runs (18 atoms, 5×5×5 k-mesh, spin-polarised): 55 to 86 s each on 16 vCPUs (AMD EPYC)."]}}